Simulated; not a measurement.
{"material": "amorphous SiO₂/largely crystalline HfO₂ with an oxide layer of 75% Ce and 25% Gd", "family": "dipole layers between amorphous silica and largely crystalline hafnia", "design": {"dopant": "Ce", "codopant": "Gd", "share": 25}, "added_cations_1e14_per_cm2": {"Ce": 5.44, "Gd": 1.81}, "method": "Learned potentials made this structure. NEP89 quenched the two films, and PET-MAD relaxed them, and then, with every mass set to 25 u, melted the middle of the stack at 5000 K, held it at 3200 K for 4.5 ps, cooled it to 1400 K in 9 ps and then to 100 K, and relaxed it. r²SCAN in VASP at 420 eV (PAW, Γ point, dipole correction) then relaxed it for up to 12 steps, towards 0.12 eV/Å. Atoms tagged 0 stayed where the potentials put them, and those tagged 2 moved as one body. A threshold shift is the vacuum step of a blank, which is the same stack with a layer of HfO₂, less this stack's. The learned potential is poor for open 4f shells, so it melted Y in place of Gd, and only the DFT relaxation tells the two apart. There Gd is trivalent, with its 4f electrons held in the core, so their levels are left out of the gap. Our DFT code has no PAW file of Eu, Gd or Yb with 4f in the core, so VASP calculated these cells. The undoped ones are our DFT code's.", "check_against_measurements": "This method missed its check: for six elements, differences between mean shifts were 0.32 V off, where 0.25 was allowed and predicting no change gives 0.44. That supports a large change's direction, and not its size. The other quantities are unchecked. No measured shift was compared for Ce. Measured with Gd alone, in other stacks: about −0.35 V from a cap of unknown dose, though +0.11 V without the gate's silicon overlayer (Caraveo-Frescas et al., Applied Physics Letters, 2012).", "limits": "There is no silicon channel, gate metal or fixed charge, and the layer was put at the interface by hand. The potentials have no explicit long-range electrostatics. PET-MAD's energies favour large dipoles more than r²SCAN's do, so it probably exaggerates differences between layers. The slab's free faces can set its gap. The melt's height is fixed by an assumed volume for each oxide, which the added thickness mostly repeats.", "note": "This is one small glass. Its step scatters from glass to glass by 0.6 to 1.2 V, depending on the layer, so only the mean of many is a prediction. A state's shares are of its weight inside VASP's PAW spheres, and another division would give other shares.", "zero_of_the_shifts": "The blank only adds HfO₂ to HfO₂, which should shift nothing, yet its vacuum step lies 0.26 ± 0.05 V from that of the stack with no layer, for an unknown cause. So the zero of these shifts is unsure by about that much, and those from the blank were mostly more negative than the measured ones.", "threshold_shift_of_all_cells_V": {"mean": -0.508, "standard_error": 0.065, "cells": 121, "mean_from_the_stack_with_no_layer": -0.233}, "r2SCAN": {"vacuum_step_hafnia_less_silica_eV": 0.116, "slab_gap_eV": 1.631, "highest_filled_state_shares": {"O": 0.94, "Si": 0.0, "Hf": 0.05, "Ce": 0.01, "Gd": 0.0}, "lowest_empty_state_shares": {"O": 0.01, "Si": 0.0, "Hf": 0.0, "Ce": 0.99, "Gd": 0.0}, "threshold_shift_V": -1.708, "largest_force_left_eV_per_angstrom": 0.108, "dopants": {"Ce": {"effective_coordination_number": 5.44, "oxygen_bond_angstrom": 2.235, "share_of_its_oxygens_on_Si": 0.1, "share_of_its_oxygens_on_Hf": 0.9}, "Gd": {"effective_coordination_number": 5.05, "oxygen_bond_angstrom": 2.297, "share_of_its_oxygens_on_Si": 0.2, "share_of_its_oxygens_on_Hf": 0.9}}, "Si_O_Si_bridges": 43, "oxygens_on_one_Si": 9, "O_O_bonds": 0}, "structure_from_the_learned_potentials": {"cell_angstrom": [10.5, 10.5, 30.0], "elements": "O O O Si O O Si O O Si Si Si O O Si Si O Si O Si O Si Si Si O O Si O Si O O O Si Si O O Si O O Si O O Si O O O O O O O O O O Si O Si Si O O Si O O O O O O O O Si O O O O O O O Hf Hf Hf Hf Hf Hf O Hf O Hf O O O O Hf O Hf O O O Hf O O Hf O O O O O O Hf Hf O O O O Hf Hf O O O O O O O O O O Hf O O O O O Hf Hf Hf Hf O Hf O Hf O O O O O Hf Ce O Ce O O Gd O Gd Ce Ce O O Ce Ce O O O O O O O O O", "tags": "10010000100000111011110111110010001010000100001011110011000110000111010121122221211111121222112222112211111121212121211121222121221122221212122111111111111111111111111", "positions_angstrom": [[4.348, 9.715, 12.337], [1.394, 6.51, 7.744], [8.62, 4.161, 5.486], [0.162, 6.581, 11.468], [8.257, 10.079, 9.026], [5.277, 7.773, 5.958], [3.845, 8.242, 6.526], [9.301, 0.424, 6.925], [3.288, 6.658, 13.085], [4.896, 7.31, 9.237], [1.675, 0.043, 9.112], [8.517, 4.153, 8.614], [9.757, 8.275, 7.658], [2.667, 0.768, 8.075], [8.307, 9.933, 10.666], [6.994, 2.193, 11.35], [5.669, 2.393, 12.313], [6.628, 7.547, 6.812], [4.81, 7.28, 10.752], [2.918, 10.446, 12.069], [4.053, 2.339, 10.266], [6.774, 5.651, 13.87], [4.367, 3.67, 6.529], [4.116, 6.898, 14.428], [1.598, 9.913, 12.839], [9.467, 5.604, 11.994], [8.2, 4.749, 11.536], [0.141, 7.818, 12.512], [2.022, 5.938, 6.361], [6.277, 7.185, 8.379], [9.657, 10.023, 13.86], [3.202, 4.806, 6.395], [3.911, 0.792, 7.064], [8.727, 9.536, 7.576], [6.533, 2.577, 9.829], [3.847, 7.892, 8.13], [0.036, 9.449, 12.65], [3.892, 2.138, 6.106], [4.679, 3.568, 8.118], [0.535, 7.675, 8.464], [0.061, 2.708, 6.655], [8.225, 3.144, 11.805], [7.195, 4.681, 6.157], [7.486, 8.92, 6.744], [1.434, 8.998, 8.708], [0.747, 5.16, 5.644], [1.151, 9.648, 18.574], [3.81, 9.864, 6.284], [0.044, 7.089, 9.917], [7.522, 0.7, 11.308], [5.19, 5.6, 14.43], [3.212, 1.477, 12.613], [7.202, 4.192, 7.695], [10.064, 4.243, 6.306], [9.85, 9.921, 11.214], [2.457, 5.252, 12.826], [5.148, 2.332, 9.047], [7.341, 6.294, 6.096], [0.371, 0.977, 8.911], [4.079, 2.636, 11.874], [2.433, 0.02, 10.522], [2.702, 7.331, 5.772], [9.688, 4.899, 7.757], [8.979, 2.593, 8.731], [5.714, 4.137, 5.679], [1.49, 5.661, 11.584], [3.473, 4.071, 12.29], [8.149, 4.954, 9.939], [9.943, 1.676, 7.779], [1.741, 4.956, 14.228], [5.21, 1.019, 8.06], [7.442, 8.685, 11.211], [9.998, 0.761, 24.514], [4.909, 9.464, 18.706], [3.03, 1.779, 20.448], [1.248, 3.154, 22.498], [3.001, 4.571, 22.979], [1.248, 1.909, 24.085], [8.254, 7.153, 24.089], [10.022, 5.516, 19.097], [6.5, 4.572, 22.978], [8.301, 2.889, 20.439], [4.02, 7.237, 18.527], [8.216, 8.224, 20.328], [3.018, 4.252, 20.852], [4.854, 8.249, 16.921], [6.554, 4.3, 20.802], [8.26, 8.403, 22.506], [8.384, 4.254, 18.931], [1.25, 5.682, 22.698], [10.001, 9.818, 22.992], [1.252, 8.403, 22.505], [6.65, 5.42, 19.006], [6.038, 6.419, 17.136], [10.004, 8.45, 24.468], [3.0, 8.452, 24.462], [8.25, 1.906, 24.084], [2.998, 3.204, 24.454], [4.751, 1.799, 18.531], [2.89, 5.54, 19.181], [9.999, 3.202, 24.459], [4.749, 0.433, 22.695], [1.202, 6.701, 18.481], [9.823, 5.22, 16.909], [6.517, 9.501, 20.81], [1.182, 4.308, 19.073], [4.659, 8.182, 20.351], [1.248, 2.844, 20.396], [4.752, 5.686, 22.69], [9.886, 6.963, 20.53], [6.497, 3.203, 24.449], [3.079, 9.563, 20.718], [2.998, 9.82, 22.988], [6.119, 8.674, 12.722], [3.005, 6.009, 24.507], [8.32, 1.764, 18.631], [8.252, 0.43, 22.699], [9.96, 4.264, 20.887], [6.494, 1.792, 20.512], [10.011, 1.708, 20.484], [2.999, 0.763, 24.51], [3.006, 6.915, 20.728], [1.247, 0.431, 22.7], [4.747, 3.16, 22.495], [6.499, 9.821, 22.987], [8.292, 6.792, 18.613], [6.501, 6.01, 24.506], [4.434, 2.435, 15.321], [8.255, 3.154, 22.497], [8.252, 5.683, 22.695], [8.485, 10.129, 15.484], [4.746, 2.95, 20.343], [4.748, 1.909, 24.079], [4.753, 7.156, 24.085], [10.0, 6.008, 24.511], [10.001, 4.569, 22.983], [6.381, 7.01, 20.262], [1.251, 7.154, 24.09], [2.836, 4.701, 17.175], [6.502, 8.452, 24.459], [9.943, 9.562, 20.788], [4.751, 8.408, 22.503], [6.497, 0.763, 24.508], [10.031, 0.423, 18.792], [8.088, 6.901, 16.336], [7.663, 4.87, 14.956], [4.75, 4.176, 16.495], [3.965, 10.082, 16.426], [6.758, 9.04, 16.51], [1.339, 5.85, 16.168], [6.879, 10.06, 13.853], [8.421, 2.99, 16.73], [6.587, 0.386, 18.802], [5.199, 0.587, 14.939], [4.732, 4.562, 18.988], [7.183, 7.223, 13.855], [2.972, 0.46, 18.599], [1.226, 8.224, 20.261], [3.352, 6.975, 15.852], [9.405, 8.341, 15.986], [7.14, 1.273, 15.916], [1.199, 1.696, 18.585], [9.622, 0.738, 16.724], [8.372, 9.582, 18.815], [6.574, 3.82, 17.365], [4.928, 8.279, 14.508], [6.846, 5.202, 12.307]]}, "structure_after_r2SCAN": {"cell_angstrom": [10.5, 10.5, 30.0], "elements": "O O O Si O O Si O O Si Si Si O O Si Si O Si O Si O Si Si Si O O Si O Si O O O Si Si O O Si O O Si O O Si O O O O O O O O O O Si O Si Si O O Si O O O O O O O O Si O O O O O O O Hf Hf Hf Hf Hf Hf O Hf O Hf O O O O Hf O Hf O O O Hf O O Hf O O O O O O Hf Hf O O O O Hf Hf O O O O O O O O O O Hf O O O O O Hf Hf Hf Hf O Hf O Hf O O O O O Hf Ce O Ce O O Gd O Gd Ce Ce O O Ce Ce O O O O O O O O O", "tags": "10010000100000111011110111110010001010000100001011110011000110000111010121122221211111121222112222112211111121212121211121222121221122221212122111111111111111111111111", "positions_angstrom": [[4.262, 9.68, 12.258], [1.394, 6.51, 7.744], [8.62, 4.161, 5.486], [0.041, 6.505, 11.409], [8.257, 10.079, 9.026], [5.277, 7.773, 5.958], [3.845, 8.242, 6.526], [9.301, 0.424, 6.925], [2.949, 6.542, 12.83], [4.896, 7.31, 9.237], [1.675, 0.043, 9.112], [8.517, 4.153, 8.614], [9.757, 8.275, 7.658], [2.667, 0.768, 8.075], [8.278, 9.899, 10.658], [6.981, 2.17, 11.35], [5.629, 2.339, 12.284], [6.628, 7.547, 6.812], [4.84, 7.308, 10.761], [2.836, 10.414, 12.061], [4.039, 2.249, 10.234], [6.444, 5.482, 13.631], [4.367, 3.67, 6.529], [3.802, 6.774, 14.158], [1.521, 9.891, 12.844], [9.242, 5.715, 12.029], [8.085, 4.747, 11.499], [0.211, 7.726, 12.45], [2.022, 5.938, 6.361], [6.277, 7.185, 8.379], [9.522, 9.818, 13.784], [3.202, 4.806, 6.395], [3.911, 0.792, 7.064], [8.727, 9.536, 7.576], [6.531, 2.582, 9.828], [3.847, 7.892, 8.13], [-0.01, 9.343, 12.614], [3.892, 2.138, 6.106], [4.679, 3.568, 8.118], [0.535, 7.675, 8.464], [0.061, 2.708, 6.655], [8.192, 3.152, 11.81], [7.195, 4.681, 6.157], [7.486, 8.92, 6.744], [1.434, 8.998, 8.708], [0.747, 5.16, 5.644], [0.822, 9.27, 18.325], [3.81, 9.864, 6.284], [-0.016, 7.069, 9.879], [7.547, 0.692, 11.311], [4.857, 5.459, 14.125], [3.157, 1.431, 12.599], [7.202, 4.192, 7.695], [10.064, 4.243, 6.306], [9.826, 9.824, 11.174], [2.242, 5.055, 12.642], [5.148, 2.332, 9.047], [7.341, 6.294, 6.096], [0.371, 0.977, 8.911], [4.043, 2.556, 11.837], [2.374, 0.015, 10.527], [2.702, 7.331, 5.772], [9.688, 4.899, 7.757], [8.979, 2.593, 8.731], [5.714, 4.137, 5.679], [1.212, 5.376, 11.425], [3.383, 3.992, 12.129], [8.164, 4.968, 9.913], [9.943, 1.676, 7.779], [1.568, 4.701, 14.042], [5.21, 1.019, 8.06], [7.368, 8.656, 11.124], [9.662, 0.341, 24.236], [4.615, 9.062, 18.482], [2.706, 1.397, 20.193], [0.913, 2.734, 22.22], [2.665, 4.151, 22.702], [0.913, 1.488, 23.808], [7.918, 6.733, 23.812], [9.696, 5.131, 18.872], [6.165, 4.152, 22.701], [7.985, 2.486, 20.197], [3.661, 6.876, 18.268], [7.868, 7.831, 20.073], [2.686, 3.85, 20.578], [4.559, 7.917, 16.734], [6.227, 3.914, 20.527], [7.924, 7.982, 22.229], [8.076, 3.854, 18.679], [0.914, 5.262, 22.421], [9.666, 9.397, 22.714], [0.916, 7.983, 22.228], [6.322, 5.002, 18.778], [5.683, 6.089, 16.884], [9.669, 8.03, 24.191], [2.664, 8.031, 24.184], [7.914, 1.486, 23.806], [2.662, 2.784, 24.177], [4.448, 1.387, 18.314], [2.563, 5.152, 18.93], [9.663, 2.782, 24.182], [4.413, 0.013, 22.418], [0.854, 6.319, 18.246], [9.478, 4.879, 16.662], [6.205, 9.104, 20.551], [0.859, 3.929, 18.809], [4.325, 7.777, 20.103], [0.92, 2.459, 20.137], [4.416, 5.266, 22.413], [9.539, 6.575, 20.269], [6.162, 2.783, 24.172], [2.759, 9.172, 20.438], [2.662, 9.4, 22.711], [5.964, 8.511, 12.551], [2.669, 5.589, 24.23], [8.025, 1.37, 18.437], [7.916, 0.009, 22.422], [9.635, 3.871, 20.616], [6.17, 1.424, 20.258], [9.689, 1.318, 20.278], [2.664, 0.343, 24.233], [2.689, 6.512, 20.467], [0.912, 0.011, 22.423], [4.411, 2.739, 22.218], [6.164, 9.4, 22.71], [7.941, 6.375, 18.386], [6.166, 5.589, 24.229], [4.271, 2.238, 15.133], [7.92, 2.734, 22.22], [7.917, 5.262, 22.418], [8.235, 9.758, 15.33], [4.412, 2.551, 20.079], [4.412, 1.489, 23.802], [4.417, 6.735, 23.808], [9.665, 5.587, 24.234], [9.666, 4.149, 22.706], [6.028, 6.625, 19.974], [0.916, 6.734, 23.813], [2.514, 4.474, 16.896], [6.167, 8.031, 24.182], [9.603, 9.172, 20.521], [4.415, 7.988, 22.226], [6.162, 0.342, 24.231], [9.716, 0.027, 18.605], [7.779, 6.536, 16.147], [7.278, 4.629, 14.693], [4.457, 4.048, 16.184], [3.696, 9.775, 16.251], [6.473, 8.663, 16.304], [0.984, 5.669, 15.948], [6.719, 9.853, 13.726], [8.169, 2.665, 16.588], [6.278, 0.014, 18.545], [4.972, 0.324, 14.844], [4.393, 4.182, 18.711], [6.916, 7.035, 13.663], [2.655, 0.061, 18.377], [0.895, 7.829, 20.007], [3.059, 6.785, 15.592], [9.137, 7.954, 15.727], [6.822, 0.874, 15.89], [0.857, 1.31, 18.38], [9.331, 0.358, 16.547], [8.062, 9.172, 18.555], [6.263, 3.543, 17.098], [4.669, 8.11, 14.252], [6.599, 5.098, 12.054]]}, "run_times": ["melt and quench of 2 cells with the learned potential PET-MAD, 64 runs (167 atoms): 2,707 to 6,148 s each on 4 vCPUs (AMD EPYC, Intel Xeon).", "r²SCAN relaxation in VASP, 127 runs (167 atoms): 1,610 to 22,745 s each on 16 vCPUs (AMD EPYC, Intel Xeon).", "HSE06 single point in VASP, 4 runs (167 atoms): 1,684 to 2,945 s each on 16 vCPUs (AMD EPYC, Intel Xeon).", "r²SCAN relaxation in VASP, with no result as it passed its time limit: 24,004 s on 16 vCPUs (Intel Xeon)."]}